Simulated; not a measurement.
{"formula": "InSnCl3", "space_group": "R-3", "property": "orbital make-up of the electronic states", "method": {"name": "r²SCAN+rVV10, with Löwdin's projections of the states", "program": "our DFT code", "known_error": "In our tests on 61 crystals, our DFT code and VASP agreed within 0.05 eV on a centre and 1 point on a share nine times in ten, but another choice of orbitals often changes a share by 10 to 60% of itself, and typically moves a centre by 0.1 eV, or by 0.3 for an early metal's d and 0.7 for a metal's p."}, "notes": ["Our DFT code projects the states on free atoms' orbitals, made orthogonal by Löwdin's method, and our own script averages over energy, so counts and shares are approximate.", "A shell's centre is the mean energy of the middle 80% of its filled states, over all its element's atoms, and its marks are the means around their 10% and 90% points. Its count includes its share of the bonds, so a formally empty shell has one too.", "Energies are from the valence-band top, and states are counted down to −17 eV. A shell may have gaps between its marks, so its centre is a mean and needn't be a level. Weight in a distant band can pull a mark far out, and the centre too.", "The shares of the highest filled and the lowest empty state are means over any states that are degenerate with them. Those within 0.3 eV can differ, since a flatter band nearby can outweigh that state.", "The rest of the states lies in shells that aren't named, such as most elements' outer s, or in no orbital, as between the atoms.", "These states are calculated without spin–orbit coupling, which would split In 5p and Sn 5p.", "The remaining notes are on the crystal's structure and ground state.", "The gap of a halide in r²SCAN+rVV10 is typically 25 to 35% too narrow, by our tests."], "caution": "The crystal's structure or ground state is in some doubt; see the notes after the results.", "values": {"filled_shells": {"In 5s": {"electrons_per_atom": 1.8, "centre_eV": -2.19, "lower_mark_eV": -5.0, "upper_mark_eV": 0.0}, "In 5p": {"electrons_per_atom": 0.9, "centre_eV": null, "lower_mark_eV": null, "upper_mark_eV": -1.5}, "Sn 5s": {"electrons_per_atom": 1.9, "centre_eV": -4.98, "lower_mark_eV": -8.4, "upper_mark_eV": -1.0}, "Sn 5p": {"electrons_per_atom": 1.4, "centre_eV": null, "lower_mark_eV": null, "upper_mark_eV": -1.1}, "Cl 3p": {"electrons_per_atom": 5.4, "centre_eV": -2.96, "lower_mark_eV": -4.8, "upper_mark_eV": -1.4}}, "shares_within_0.3_eV_of_the_valence_band_top_percent": {"In 5s": 61, "Cl 3p": 33, "Sn 5p": 2, "Sn 5s": 1, "the rest": 2}, "shares_within_0.3_eV_of_the_conduction_band_bottom_percent": {"Sn 5p": 48, "In 5p": 26, "Cl 3p": 10, "Sn 5s": 3, "In 5s": 1, "the rest": 12}, "shares_of_the_highest_filled_state_percent": {"In 5s": 62, "Cl 3p": 34, "Sn 5p": 2, "the rest": 2}, "shares_of_the_lowest_empty_state_percent": {"Sn 5p": 47, "In 5p": 28, "Cl 3p": 9, "Sn 5s": 3, "In 5s": 1, "the rest": 13}}, "structure": {"cell": {"a": 8.148, "c": 15.81}, "sites": [["In", "6c", 0, 0, 0.1074], ["Sn", "6c", 0, 0, 0.3553], ["Cl", "18f", 0.001, 0.2497, 0.2528]], "relaxed_in": "r²SCAN+rVV10", "starting_structure": "a calculated one from the Materials Project"}, "ground_state": {"method": "r²SCAN+rVV10", "program": "our DFT code", "energy_above_hull_meV_per_atom": 60, "magnetic_order": "none"}, "notes_on_the_results": {"notes": ["Part of In 5p lies far down, among the s bands, which pull its lower mark down to −15.4 eV, and can pull its centre too, which comes out at −5.10 eV, so neither is given as a value.", "Part of Sn 5p lies far down, among the s bands, which pull its lower mark down to −15.3 eV, and can pull its centre too, which comes out at −4.72 eV, so neither is given as a value.", "The remaining notes are on the crystal's structure and ground state.", "The crystal's relaxation moved far from the starting structure.", "The crystal's strongest bonds, judged by their lengths, formed layers before its relaxation, and now form a three-dimensional network.", "Another structure of this formula, one from the Materials Project in space group Fmm2, lies 13 meV per atom below the crystal."]}, "run_times": {"this_property": ["Our DFT code, r²SCAN+rVV10 single point with density of states (10 atoms, 4×4×4 k-mesh, 9×9×9 k-mesh for the density of states): 34 s on 16 vCPUs (AMD EPYC)."]}}